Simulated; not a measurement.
{"subject": "Segregation of S in place of Si to the coincidence interface of Si-terminated NiSi2(111) with Si-terminated 3C-SiC(111)", "series": ["Guests in place of Si at the coincidence interface of Si-terminated NiSi2(111) with Si-terminated 3C-SiC(111), in which the guest changes", "S in place of Si at the interfaces of NiSi2 (fluorite), in which the other material or the faces that meet changes"], "method": "Plane-wave PAW r²SCAN, at a cutoff of 480 eV, with no spin–orbit coupling, zero-point energy or entropy. The periodic cell has 212 sites and one guest for every 1.13 nm² of the interface, 11.4 Å from its images. Its size is fixed, and its second interface, whose atoms are held, is 12.8 Å away across the NiSi2. The learned potential PET-MAD proposed forms at the interface from 59 starts. r²SCAN relaxed 7 of those forms, mostly the likeliest to be lowest. The perfect crystal, in a cell of 96 sites, was searched likewise. Throughout, the perfect crystal included, the guest replaces one Si atom. It may prefer another sort of site, which isn't compared here. A guest beside a vacancy wasn't tried, and a large one may lie lower there. Nor was it tried on the sites of the SiC or inside that, where it may lie lower. Relaxations ran to 0.015 eV/Å, looser than the program's default, on 4 k-points with a Gaussian smearing of 0.25 eV. Each energy is a single point on 24 k-points, at a smearing of 0.15 eV, with a search for lower electronic states, extrapolated to no smearing. In those the program solves a few k-points and interpolates to the rest, which isn't its default, and the search's trials take a coarser mesh. The other cells' meshes are about as dense. The other methods are such single points on r²SCAN's lowest structures, scaled to their own volume of NiSi2: PBEsol (390 eV, lengths × 1.0007) and RPBE (390 eV, lengths × 1.0174). Neighbours are an element's atoms up to 1.25 times as far as its nearest. A segregation energy is a form's energy less that of the guest's lowest form in the perfect crystal, so a negative one means that the interface binds it. Whether the guest would dissolve or precipitate isn't tested.", "known_errors": "In our tests on 6 cases at interfaces, twice the area moved the lowest segregation energy by 0.04 eV on average (8% of the mean size, and at most 0.11 eV), and the change in the work of separation by 0.07 eV on average (8% of the mean size, and at most 0.18 eV). Harder searches on other potentials found a form over 0.05 eV lower, in the bulk or at the interface, in none of 20 random cases, and on the faces in 4 of 20. None of those tests had a compound wire or SiO2. ", "lab_check": "Too few measurements could be compared to pass or fail our segregation energies at interfaces. Against the only one, a loosely measured enthalpy at Al's interface with Al₂O₃, r²SCAN bound the guest too weakly, by 57% of the measured size.", "clean_interface": {"method": "r²SCAN", "surface_cells_of_wire_and_partner": [9, 13], "angle_between_their_shortest_lattice_vectors_deg": 13.9, "wire_strain_percent": 0, "partner_principal_strains_percent": [2.9, 2.9], "wire_thickness_A": 12.8, "partner_thickness_A": 10.1, "wire_atoms_in_a_full_layer": 27, "wire_atoms_added_at_the_interface": 0, "wires_outer_layers": [{"atoms": 27, "spacing_from_the_partners_first_layer_A": 2.88}], "pairs_across_the_interface": {"Ni-C": {"shortest_A": 3.58}, "Ni-Si": {"shortest_A": 2.62, "within_2.82_A": {"pairs_per_nm2": 2.7, "mean_A": 2.62}}, "Si-C": {"shortest_A": 3.05}, "Si-Si": {"shortest_A": 2.33, "within_2.66_A": {"pairs_per_nm2": 8.8, "mean_A": 2.41}}}, "a_layer_of_the_wire": "It has 3 planes, over which its values are means. The outermost plane is 2.20 Å from the partner's first layer.", "work_of_separation_J_m2": 2.63, "work_of_adhesion_against_a_perfect_face_J_m2": 2.63, "work_of_parting_one_layer_within_the_wire_J_m2": 2.3, "found_by": "learned potentials' searches over translations and the number of the wire's formula units, with the lowest forms relaxed in r²SCAN. The orientation and termination were chosen, and the interface was kept sharp."}, "in_the_perfect_crystal": [{"form": "in place of Si", "r²SCAN": {"site_without_the_guest": {"neighbours": "4 Ni at a mean 2.33 Å and 6 Si at a mean 2.69 Å", "Voronoi_volume_A3": 14.0}, "guest_to_neighbours_A": {"Ni": [2.35, 2.35, 2.36, 2.36], "Si": [2.76, 2.77, 2.77, 2.77, 2.77, 2.78]}, "guest_Voronoi_volume_A3": 14.9, "largest_move_of_the_host_A": 0.08, "guest_Bader_charge_e": -0.58}}], "at_the_interface": [{"form": "in place of Si, 0.8 Å from the plane", "such_places_per_nm2": 2.65, "r²SCAN": {"site_without_the_guest": {"neighbours": "3 Ni at a mean 2.30 Å, 6 Si at a mean 2.71 Å and 3 C at a mean 3.29 Å", "Voronoi_volume_A3": 14.3}, "guest_off_that_site_A": 0.63, "guest_to_neighbours_A": {"Si": [2.15, 2.55], "Ni": [2.2, 2.24], "C": [2.9, 3.06]}, "guest_Voronoi_volume_A3": 15.7, "largest_move_of_the_host_A": 0.51, "guest_Bader_charge_e": -1.07, "segregation_energy_eV": -1.33}}, {"form": "in place of Si, 1.2 Å from the plane (the roomiest site)", "such_places_per_nm2": 2.65, "r²SCAN": {"site_without_the_guest": {"neighbours": "3 Ni at a mean 2.34 Å and 4 Si at a mean 2.56 Å", "Voronoi_volume_A3": 15.6}, "guest_to_neighbours_A": {"Si": [2.19], "Ni": [2.3, 2.34, 2.42]}, "guest_Voronoi_volume_A3": 16.3, "largest_move_of_the_host_A": 0.19, "guest_Bader_charge_e": -1.02, "segregation_energy_eV": -1.28}}, {"form": "in place of Si, 1.1 Å from the plane", "such_places_per_nm2": 2.65, "r²SCAN": {"site_without_the_guest": {"neighbours": "3 Ni at a mean 2.36 Å, 4 Si at a mean 2.49 Å and 3 C at a mean 3.50 Å", "Voronoi_volume_A3": 14.9}, "guest_off_that_site_A": 0.48, "guest_to_neighbours_A": {"Si": [2.16, 2.37, 2.69], "Ni": [2.2, 2.38], "C": [2.88, 3.34, 3.41]}, "guest_Voronoi_volume_A3": 15.8, "largest_move_of_the_host_A": 0.31, "guest_Bader_charge_e": -1.14, "segregation_energy_eV": -1.11}}, {"form": "in place of Si, 1.1 Å from the plane", "such_places_per_nm2": 0.88, "r²SCAN": {"site_without_the_guest": {"neighbours": "3 Ni at a mean 2.31 Å and 4 Si at a mean 2.39 Å", "Voronoi_volume_A3": 13.5}, "guest_to_neighbours_A": {"Ni": [2.27, 2.27, 2.28], "Si": [2.31, 2.54, 2.54, 2.54]}, "guest_Voronoi_volume_A3": 13.9, "largest_move_of_the_host_A": 0.15, "guest_Bader_charge_e": -1.0, "segregation_energy_eV": -0.15}}, {"form": "in place of Si, 2.4 Å from the plane", "such_places_per_nm2": 0.88, "r²SCAN": {"site_without_the_guest": {"neighbours": "4 Ni at a mean 2.33 Å and 6 Si at a mean 2.70 Å", "Voronoi_volume_A3": 14.0}, "guest_to_neighbours_A": {"Ni": [2.32, 2.32, 2.32, 2.46], "Si": [2.76, 2.76, 2.76, 2.83, 2.83, 2.83]}, "guest_Voronoi_volume_A3": 15.0, "largest_move_of_the_host_A": 0.1, "guest_Bader_charge_e": -0.59, "segregation_energy_eV": -0.14}}, {"form": "in place of Si, 2.5 Å from the plane", "such_places_per_nm2": 2.65, "r²SCAN": {"site_without_the_guest": {"neighbours": "4 Ni at a mean 2.35 Å and 6 Si at a mean 2.67 Å", "Voronoi_volume_A3": 13.7}, "guest_off_that_site_A": 0.34, "guest_to_neighbours_A": {"Ni": [2.26, 2.28, 2.39, 2.72], "Si": [2.3, 2.72, 2.82]}, "guest_Voronoi_volume_A3": 14.8, "largest_move_of_the_host_A": 0.56, "guest_Bader_charge_e": -0.81, "segregation_energy_eV": -0.02}}, {"form": "in place of Si, 1.3 Å from the plane (the tightest site)", "such_places_per_nm2": 0.88, "r²SCAN": {"site_without_the_guest": {"neighbours": "4 Ni at a mean 2.28 Å and 6 Si at a mean 2.65 Å", "Voronoi_volume_A3": 13.2}, "guest_off_that_site_A": 1.4, "guest_to_neighbours_A": {"Ni": [2.22, 2.22, 2.22], "Si": [2.34, 2.34, 2.34]}, "guest_Voronoi_volume_A3": 13.6, "largest_move_of_the_host_A": 0.24, "guest_Bader_charge_e": -1.02, "segregation_energy_eV": 0.78}}], "lowest_form": {"segregation_energy_eV": {"r²SCAN": -1.33, "PBEsol": -0.92, "RPBE": -1.04}, "agreement": "The methods agree on the sign. In r²SCAN, PBEsol and RPBE the interface binds the guest. They span 0.41 eV, or 31% of the largest."}, "cohesion": {"method": "The cell is parted between its two materials by 13 Å of vacuum, with a dipole correction, and relaxed. The change in the work of separation is the guest's energy on the faces less that in its lowest form at the interface (Rice and Wang's measure), so a positive one strengthens it and a negative one embrittles it. This is ideal brittle parting, with no plasticity, and it matters only as far as the guest gathers there. r²SCAN relaxed 4 of the potential's forms on the faces. The two materials stay joined at the cell's second interface.", "lab_check": "This sort missed its lab check, of the sign of a guest's effect on adhesion. With the guest in the lowest form that counted on either face, r²SCAN (in some cases r²SCAN+rVV10) had the right sign in 12 of 13 cases where it lowers a measured adhesion, and in 6 of 11 where it raises one (3 of 11 before we found values on oxides' faces unsound, and stopped counting them). With the guest kept on the wire's face those were 9 of 13 and 9 of 11. Most of the measurements are loose, and a bare face can be far more reactive than a real one.", "doubts": ["Some of these results are doubtful; see the notes after them."], "with_the_guest_on_the_face_of_the_wire": {"form": "1.4 Å beyond the outermost plane of the face of NiSi2, with one Si site left empty 3.0 Å away", "r²SCAN": {"site_without_the_guest": {"neighbours": "3 Ni at a mean 2.30 Å and 3 Si at a mean 2.61 Å"}, "guest_off_that_site_A": 2.97, "guest_to_neighbours_A": {"Ni": [2.29], "Si": [2.3, 2.31]}, "largest_move_of_the_host_A": 0.17, "guest_Bader_charge_e": -1.01, "change_in_work_function_eV": 0.2, "segregation_energy_eV": -1.99}, "change_in_work_of_separation_eV_per_guest": {"r²SCAN": -0.66, "PBEsol": -0.62, "RPBE": -0.76}}, "with_the_guest_on_the_face_of_the_other_material": {"form": "1.6 Å beyond the outermost plane of the face of SiC, with one Si site left empty on the other face", "r²SCAN": {"site_without_the_guest": {"neighbours": "3 Ni at a mean 2.31 Å and 3 Si at a mean 2.60 Å"}, "guest_to_neighbours_A": {"Si": [2.39, 2.41, 2.44], "C": [2.97, 2.98, 2.98]}, "largest_move_of_the_host_A": 0.15, "guest_Bader_charge_e": -1.13, "change_in_work_function_eV": -0.88, "segregation_energy_eV": -3.06}}, "notes_on_the_results": {"doubts": ["In r²SCAN, PBEsol and RPBE, on the faces, the cell without the guest is magnetic, and the guest can change its moments.", "The clean NiSi2 parts more easily within itself, so this isn't where the joint would break, and its own atoms may also gain by staying on the other face."]}}, "structure": {"about": "The lowest form at the interface, relaxed in r²SCAN, in Å, from the guest outwards. The interface is normal to z.", "cell": [[11.424, 0.0, 0.0], [-5.712, 9.894, 0.0], [0.0, 0.0, 22.908]], "atoms": "S 0.00 0.00 0.00; Si -0.76 0.08 2.00; Ni -1.32 1.32 -1.17; Ni 0.52 -1.86 -1.15; Si -1.39 -0.84 -1.97; C 0.50 1.44 2.47; Si 2.26 0.93 1.73; C -0.35 -1.70 2.51; Ni 2.58 1.44 -1.00; Si 0.67 2.45 -1.87; Si 2.54 -0.75 -1.74; Si 1.43 -2.23 1.88; Si -1.39 -2.99 -0.47; Si -3.33 0.11 -0.40; C -2.52 0.61 2.54; Si -0.90 3.54 -0.34; C 2.69 -0.87 2.41; Si -0.07 3.21 1.90; Si 2.47 -2.80 -0.24; Si -1.68 -2.95 1.89; Si 0.64 -1.84 -3.39; Si -1.28 1.42 -3.42; Si -3.08 2.53 -0.34; Ni -3.25 -1.93 -1.35; Si -3.84 -0.61 1.88; Si -3.05 2.38 1.98; Si 2.58 1.41 -3.31; Si 0.80 -4.03 -1.77; Si 4.47 0.52 -0.24; Ni -1.27 -0.82 -4.29; Si 2.68 3.69 -0.43; Si 0.50 1.42 4.37; Si -0.38 -1.68 4.41; C -1.79 3.69 2.56; C 3.54 2.14 2.50; C -3.45 -2.41 2.46; Ni 4.48 -1.74 -0.79; Ni 2.59 -0.79 -4.09; Ni 0.78 4.68 -1.31; Si 0.66 0.30 -4.87; Ni 0.71 2.49 -4.22; Si 4.43 -1.43 1.72; C 1.73 -4.01 2.52; C 0.92 -0.37 4.98; Si -3.16 -1.92 -3.57; Si -2.57 0.62 4.41; Si 2.67 -0.88 4.33; C 1.30 4.46 2.47; Si 3.06 3.90 1.89; Ni -5.07 1.57 -1.05; C -1.26 1.91 4.97; Si -5.13 -0.68 -1.80; Si -3.10 -4.09 -1.94; C -1.31 -4.75 2.48; C -2.14 -1.16 5.00; Ni -2.89 4.86 -0.77; Si 4.46 -1.85 -3.21; Ni 0.73 -4.05 -4.12; Si 0.72 4.67 -3.51; Si -3.16 0.33 -4.97; Ni -3.12 2.56 -4.32; C 1.79 2.67 5.00; Si 3.44 -4.50 1.82; Si -1.21 -3.01 -5.01; Si -1.76 3.69 4.42; Si 3.54 2.14 4.39; Si -3.47 -2.42 4.38; C 0.01 -3.45 5.02; C -4.84 2.80 2.54; Si 1.75 -3.97 4.39; Si -4.98 1.49 -3.36; Si -1.19 3.64 -4.94; C 4.80 -3.21 2.43; Si 2.63 -3.01 -4.82; C 5.79 -0.21 2.47; Si 4.59 -4.00 -1.73; Si 1.32 4.45 4.39; C 3.99 0.35 4.98; Si -5.08 3.89 -0.35; C 3.07 -2.67 4.97; Si -3.05 4.67 -3.22; Si -1.30 -4.73 4.39; Ni -5.08 -0.78 -4.15; Si -6.16 1.53 1.89; Si 4.49 0.34 -4.86; C -4.36 1.08 4.97; Si 2.60 3.60 -5.02; Ni -3.12 -4.11 -4.29; Si -1.26 -0.85 -6.57; Si 0.92 -0.36 6.89; Si 2.62 -0.82 -6.40; Si 0.74 2.47 -6.52; Si -4.83 2.86 4.41; Si 6.45 -3.07 -0.41; Ni 0.68 0.24 -7.15; C -3.06 -4.20 4.99; Si 5.75 -0.18 4.36; Si -1.27 1.92 6.84; Si 4.82 -3.19 4.35; Si -5.27 4.57 1.92; Si -2.15 -1.14 6.90; Ni 4.55 -4.02 -4.09; C -3.53 4.17 4.99; C -0.84 0.17 7.48; Si 1.78 2.67 6.90; Si -6.97 2.57 -1.83; Si 0.72 -4.10 -6.47; Si -3.10 2.49 -6.60; Si 0.01 -3.44 6.91; Si 6.60 -3.65 1.87; C 2.24 0.90 7.52; C 1.31 -2.14 7.52; Si -5.03 3.64 -4.95; Si 3.99 0.35 6.89; Ni -3.17 0.22 -7.33; Si 3.07 -2.67 6.89; Ni -1.23 -3.05 -7.35; Si 0.75 -1.96 -7.87; C 0.02 3.21 7.50; C 6.17 -1.94 4.98; Ni 2.66 -3.04 -7.12; Si -4.36 1.10 6.84; Si -1.22 1.33 -8.00; Ni -1.11 3.58 -7.31; C -1.74 -2.92 7.51; Si -5.03 -0.84 -6.48; C -3.06 2.40 7.32; Si -3.10 -4.14 -6.59; Si 2.58 1.35 -7.88; Ni 4.51 0.31 -7.14; C -3.91 -0.67 7.49; Ni -6.89 4.79 -1.33; Ni -6.96 2.52 -4.18; Ni 2.65 3.61 -7.37; Si -3.06 -4.19 6.90; Si 6.42 -2.99 -5.00; Si -3.54 4.18 6.85; C 5.27 -4.94 5.00; C 4.41 -1.43 7.52; Si 4.56 -4.14 -6.46; C -6.58 3.39 5.01; C 3.09 3.93 7.51; Si -3.12 -1.94 -8.25; Si -6.92 4.73 -3.53; Si 4.52 -1.89 -7.87; C 3.48 -4.45 7.48; Si -0.89 0.27 9.38; Si 6.17 -1.92 6.89; Si 0.74 4.63 -8.26; Si 0.70 0.10 -9.50; Si -5.03 1.42 -8.01; Ni -5.04 3.66 -7.32; Si 2.28 0.93 9.43; Si 1.26 -2.11 9.43; Si -3.05 4.68 -8.00; C -6.10 1.60 7.48; Si -6.90 2.52 -6.51; Si -3.06 2.42 9.14; Si -0.03 3.24 9.41; Si 5.27 -4.93 6.89; Si -1.74 -2.88 9.40; C 0.52 1.51 9.98; C -0.51 -1.52 9.99; Si -6.58 3.39 6.90; Si -3.87 -0.63 9.41; Si -1.19 -3.06 -9.70; Ni 6.45 -3.07 -7.34; C -2.65 0.76 9.88; C -5.29 4.67 7.50; Si -3.26 0.22 -9.78; Ni 0.84 -2.07 -10.06; Ni -1.25 1.09 -10.22; Si 2.77 -3.06 -9.50; Si -1.06 3.35 -9.78; C 2.65 -0.88 10.02; Ni 2.52 1.28 -10.06; Si 4.47 0.32 -9.50; Si 4.40 -1.46 9.43; Si 3.11 3.92 9.40; C 6.60 -3.68 7.51; Si 2.68 3.53 -9.70; C -1.84 3.61 9.88; C 1.64 -3.93 9.98; C 3.68 2.17 9.99; C -3.48 -2.46 10.05; Si 3.42 -4.52 9.38; C 1.36 4.49 10.05; C -1.37 -4.68 10.05; Si -0.96 -1.09 -11.10; Ni 4.58 -1.85 -10.06; Si -6.01 1.61 9.38; Si 0.64 2.03 -11.10; C -4.71 2.89 9.88; Ni -3.20 -2.00 -10.68; Si 2.65 -0.88 -10.99; Si -4.87 3.68 -9.78; Ni -5.12 1.51 -10.22; C 5.79 -0.23 9.98; C 4.78 -3.30 9.99; Ni -2.82 4.66 -10.22; Ni 0.83 4.51 -10.68; Si -6.88 4.68 -8.27; Si -5.30 4.64 9.41; Si 1.13 -4.07 -11.10; Si -3.06 2.42 -11.36; Si 6.57 -3.68 9.40; Si 6.45 -3.11 -9.70; Si 4.27 2.35 -11.10; Si -5.26 -0.60 -11.10; Si -3.06 -4.18 -11.32; Si 4.63 -3.90 -11.10; Ni -6.82 4.75 -10.68"}, "run_times": ["relaxations with the learned potential PET-MAD, which propose the guest's sites, 3 runs (96 to 212 atoms): 71 to 520 s each on 16 vCPUs (AMD EPYC).", "r²SCAN relaxation, 13 runs (96 to 212 atoms): 52 to 413 s each on 8 vCPUs (AMD EPYC, Intel Xeon).", "r²SCAN single point, with a search for lower electronic states, in the DFT code, 2 runs (96 atoms): 412 to 416 s each on 8 vCPUs (AMD EPYC).", "PBEsol stresses of the perfect crystal, for its lattice, in the DFT code (3 atoms): 6 s on 16 vCPUs (AMD EPYC).", "PBEsol single point, with a search for lower electronic states, in the DFT code, 2 runs (96 atoms): 176 to 225 s each on 8 vCPUs (AMD EPYC, Intel Xeon).", "RPBE stresses of the perfect crystal, for its lattice, in the DFT code (3 atoms): 6 s on 16 vCPUs (AMD EPYC).", "RPBE single point, with a search for lower electronic states, in the DFT code, 2 runs (96 atoms): 153 to 258 s each on 8 vCPUs (AMD EPYC).", "r²SCAN single point, with a search for lower electronic states, in the DFT code, 8 runs (212 atoms): 634 to 4,958 s each on 16 vCPUs (AMD EPYC, Intel Xeon, Intel Xeon 6975P-C, Intel Xeon Platinum 8488C).", "PBEsol single point, with a search for lower electronic states, in the DFT code, 2 runs (212 atoms): 366 to 421 s each on 16 vCPUs (AMD EPYC, Intel Xeon).", "RPBE single point, with a search for lower electronic states, in the DFT code, 2 runs (212 atoms): 365 to 597 s each on 16 vCPUs (Intel Xeon).", "r²SCAN relaxation, 6 runs (212 atoms): 568 to 1,430 s each on 16 vCPUs (AMD EPYC, Intel Xeon).", "r²SCAN relaxation, 2 runs (212 atoms): 19 to 22 s each on one H100.", "r²SCAN single point, with a search for lower electronic states, in the DFT code, 3 runs (212 atoms): 1,020 to 2,021 s each on 32 vCPUs (AMD EPYC, Intel Xeon).", "r²SCAN relaxation (212 atoms): 23 s on one H200.", "r²SCAN single point, with a search for lower electronic states, in the DFT code (212 atoms): 43 s on one H200.", "r²SCAN single point, with a search for lower electronic states, in the DFT code, 2 runs (212 atoms): 35 s each on one H100.", "PBEsol single point, with a search for lower electronic states, in the DFT code, 2 runs (212 atoms): 23 to 70 s each on one H100.", "PBEsol single point, with a search for lower electronic states, in the DFT code (212 atoms): 25 s on one H200.", "RPBE single point, with a search for lower electronic states, in the DFT code, 2 runs (212 atoms): 24 to 79 s each on one H100.", "RPBE single point, with a search for lower electronic states, in the DFT code (212 atoms): 26 s on one H200."]}